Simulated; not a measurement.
{"formula": "CuCl", "space_group": "F-43m", "property": "the elastic constants, and the bulk, shear and Young's moduli", "method": {"name": "small strains, starting from the crystal as relaxed in revTPSS", "program": "VASP 6.6.1", "run_in": "revTPSS", "as_run": ["VASP strained the relaxed crystal, in revTPSS."], "in_general": "The cell is strained slightly along each independent direction, its atoms are relaxed, and the elastic constants are read from the stresses, in the ground state's own method and magnetic order. The moduli are Hill's means for a dense polycrystal at 0 K. They say how a perfect crystal gives at first, and nothing of when it yields or breaks. Our DFT code, VASP or ABINIT gives the forces and stresses, and our own scripts fit the constants to them. Outside our DFT code they also relax the atoms, and they correct VASP's stress for its cutoff."}, "notes": ["VASP strained the relaxed crystal, in revTPSS."], "structure": {"cell": {"a": 5.37}, "sites": [["Cu", "4a", 0, 0, 0], ["Cl", "4c", 0.25, 0.25, 0.25]], "relaxed_in": "revTPSS", "starting_structure": "a measured one from the Crystallography Open Database"}, "values": {"bulk_modulus_in_GPa": 54, "shear_modulus_in_GPa": 6, "Young's_modulus_in_GPa": 19}, "notes_on_the_results": {"notes": ["Elastic constants in GPa (atoms relaxed under strains of about 1%): C₁₁ = 59.4, C₁₂ = 51.2, C₄₄ = 8.8.", "A polycrystal, by Hill's mean: bulk modulus 53.9 GPa, shear modulus 6.5 GPa, Young's modulus 18.6 GPa, Poisson's ratio 0.44."]}, "run_times": {"this_calculation": ["The learned potential PET-OMat, finite-difference Hessian to precondition DFT's relaxation, 3 runs (2 atoms): 1 to 8 s each on 4 vCPUs (Intel Xeon), summing to 16 s.", "VASP, revTPSS relaxation in a fixed cell for the elastic constants, 2 runs (2 atoms, 11×11×11 k-mesh, 2 steps): 40 to 51 s each on 16 vCPUs (Intel Xeon).", "VASP, revTPSS relaxation in a fixed cell for the elastic constants (2 atoms, 11×11×11 k-mesh, 1 step): 45 s on 4 vCPUs (Intel Xeon).", "Together these used 28 vCPU-minutes."]}}